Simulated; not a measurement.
{"material": "amorphous Hf₀.₈La₀.₂O₁.₉ on Ge", "family": "amorphous oxides melted in DFT on cubic channels", "design": {"channel": "Ge", "host": "Hf", "guest": "La", "share": 0.2, "nitrogen": 0}, "what": "band alignment of amorphous Hf₀.₈La₀.₂O₁.₉ and Ge(001), as the mean of 4 stacks", "method": "A stack is periodic, with two abrupt interfaces on Ge(001), and has no native oxide, interlayer, hydrogen or fixed charge. The insulator has just enough extra anions to take the electrons of the faces' cut bonds. The insulator was first melted and quenched between the faces by the learned potential PET-MAD. It was melted again by Langevin dynamics in r²SCAN (420 eV, Γ point, steps of 3 fs, every mass set to 25 u), for 3.6 ps at 4500 K, and cooled over 8.1 ps. The channel was held as the potential had left it, and its outer three planes were freed below 1100 K. Then r²SCAN relaxed it for up to about eight steps at one k-point, with the channel's inner planes held, and lined up the two sides by the potentials at their atoms. The insulator's edges are medians over 6 cells of the glass alone, which PET-MAD quenched and r²SCAN relaxed. They are from PBE0 with 1/ε∞ of exact exchange, in one snapshot of PET-MAD's zero-point and 300 K vibrations. The channel's edges are HSE06's at r²SCAN's lattice, with the valence edge raised as spin–orbit coupling raises r²SCAN's. The code is our DFT code, but for the channel's lattice and spin–orbit shift and the glass's ε∞, which are VASP's. The optical permittivity is from r²SCAN in VASP.", "check_against_measurements": {"summary": "This method failed its check, on eight pairs whose measured values were already known, all by internal photoemission in one group. The insulator's conduction edge over the channel's valence edge was 0.46 eV off about its mean miss (root mean square), where 0.35 was asked. The same stacks gave about 0.6 without the DFT melt, and one value for every pair would give 0.22. The edge lay 0.4 eV too low on silicon, on average, with ZrO₂'s 0.9 eV too low, and 0.4 eV too high on Ge and GaAs. Barriers for holes weren't scored. The channel's gap, which the barrier for electrons subtracts, is unchecked, as are the density, the permittivity and the bonds.", "properties": {}}, "caveats": ["The channel's faces keep much of the shape that the potential gave them. In trials, about three quarters of silicon's bonds to the insulator outlasted the DFT melt, and a third of Ge's and GaAs's. A silica-rich glass may melt only in part, as half or more of a silica layer's bonds outlasted it too.", "A stack has a gap if r²SCAN gives it over 0.3 eV at its one k-point. The others are averaged in, and the mean is unsound if they are the majority.", "By our own rule, a cell is partly crystallised if its cations' strongest Bragg peak is over half a perfect crystal's. Glassy ones have 0.15 to 0.4 of it, and some lie between.", "The hybrid's gaps of these glasses can miss those of real films by about 2 eV either way. Silica's is 9.9 eV against a measured 8.9 (Afanas'ev and Stesmans, 2000)."], "against_photoemission": "This very pair wasn't compared. In the check's HfO₂ on Ge, the insulator's conduction edge over the channel's valence edge is 0.55 eV above one group's measured value, and the barrier for holes is within 0.1 eV of what follows from that group's gap of the insulator. This design may miss by another amount.", "percent_of_stacks_with_a_gap": 75.0, "channel_gap_ev": 0.618, "values": {"electron_barrier_ev": 2.827, "hole_barrier_ev": 2.778, "insulator_gap_ev": 6.224, "density_g_cm3": 8.178, "optical_permittivity": 4.008}, "standard_errors_of_sampling": {"electron_barrier_ev": 0.108, "hole_barrier_ev": 0.076, "insulator_gap_ev": 0.122, "density_g_cm3": 0.062, "optical_permittivity": 0.033}, "standard_deviation_between_stacks_ev": 0.086, "with_the_glass_edges_from": {"r2scan": {"electron_barrier_ev": 2.218, "hole_barrier_ev": 1.744}, "hse06": {"electron_barrier_ev": 2.619, "hole_barrier_ev": 2.432}, "dielectric_dependent_pbe0_at_rest": {"electron_barrier_ev": 2.961, "hole_barrier_ev": 2.853}}, "partly_crystallised_but_counted_with_the_rest": {"stacks": "0 of 4", "cells_of_the_glass": "0 of 6"}, "without_the_dft_melt": {"electron_barrier_ev": 2.887, "hole_barrier_ev": 2.717}, "definitions": "The barrier for holes is the channel's valence edge less the insulator's, and that for electrons is the insulator's conduction edge less the channel's. By our own rule, the glass's valence edge passes over one filled level for every 20 anions, which in oxides usually puts it 0.2 to 0.7 eV under the highest, and with nitrogen can put it further. Its conduction edge passes over up to as many empty levels that are spread over fewer than ten atoms.", "run_times": ["r²SCAN and HSE06 on the channel's crystal in our DFT code (8 atoms): 44 s on 16 vCPUs (Intel Xeon).", "melt, quench and vibrations of the glass with PET-MAD, 6 runs (87 atoms): 775 to 842 s each on 4 vCPUs (Intel Xeon).", "r²SCAN relaxation of the glass in our DFT code, 6 runs (87 atoms): 113 to 552 s each on 16 vCPUs (AMD EPYC, Intel Xeon).", "levels of the glass in our DFT code, once with HSE06 and twice with dielectric-dependent PBE0, 6 runs (87 atoms): 281 to 565 s each on 16 vCPUs (AMD EPYC).", "melt and quench of the insulator on the channel with PET-MAD, 4 runs (220 atoms): 642 to 1,091 s each on 16 vCPUs (AMD EPYC, Intel Xeon).", "r²SCAN dynamics of the stack in our DFT code, 156 runs (220 atoms): 863 to 4,769 s each on 16 vCPUs (AMD EPYC, Intel Xeon).", "r²SCAN relaxation of the stack in our DFT code, 8 runs (220 atoms): 276 to 590 s each on 16 vCPUs (AMD EPYC, Intel Xeon)."]}